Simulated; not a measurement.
{"formula": "Sb2AsP", "space_group": "Pm", "property": "plasma frequency and Fermi velocity", "method": {"name": "r²SCAN+rVV10", "program": "The DFT code and BoltzTraP2 26.3.1", "known_error": "In our tests on 28 metals, its plasma frequencies missed the measured ones by 13% in the median and were mostly too high, most of all in the magnets Fe and FeSn, at 1.7 and 2.6 times the measured."}, "notes": ["BoltzTraP2 interpolated the bands from 11792 irreducible k-points. The sums over the Fermi surface are at 300 K, without spin–orbit coupling. The plasma frequency is Drude's, unscreened. All electrons are taken to have one mean free path λ, which isn't calculated. Correlations that make electrons heavier are left out."], "values": {"plasma_frequency_eV": 2.08, "rms_fermi_velocity_1e5_m_per_s": 6.97, "resistivity_times_mean_free_path_1e-16_ohm_m2": 82.9, "lowest_plasma_frequency_eV": 2.03, "highest_plasma_frequency_eV": 2.15, "resistivity_times_mean_free_path_along_best_axis_1e-16_ohm_m2": 75.5, "resistivity_times_mean_free_path_along_worst_axis_1e-16_ohm_m2": 88.2}, "structure": {"cell": {"a": 4.253, "b": 3.992, "c": 5.839, "beta": 95.01}, "sites": [["Sb", "1a", 0, 0, 0], ["Sb", "1b", 0.4889, 0.5, 0.4875], ["As", "1a", 0.9237, 0, 0.5298], ["P", "1b", 0.407, 0.5, 0.0386]], "relaxed_in": "r²SCAN+rVV10", "starting_structure": "a calculated one from the Alexandria database"}, "ground_state": {"method": "r²SCAN+rVV10", "program": "dft", "energy_above_hull_meV_per_atom": 48, "magnetic_order": "none"}, "notes_on_the_results": {"notes": ["The plasma frequency is 2.15 eV at 16° from a, 2.06 at 16° from the normal to the ab plane and 2.03 along b, with a root mean square of 2.08. On their own k-mesh, these sums have 0.084 states per eV and atom at the Fermi level.", "The resistivity times λ is 75.5 × 10⁻¹⁶ Ω m² at 24° from [10−1], 86.0 at 6° from [101] and 88.2 along b, with a harmonic mean of 82.9."]}, "run_times": {"this_property": ["r²SCAN+rVV10 single point with band energies (4 atoms, 432 k-points, bands at 220 k-points): 17 s on 4 vCPUs (AMD EPYC).", "r²SCAN+rVV10 single point with band energies, 12 runs (4 atoms, 432 k-points): from 8 s (bands at 588 k-points) to 28 s (bands at 2,948 k-points) on 16 vCPUs (AMD EPYC), summing to 3.5 min.", "BoltzTraP2, band interpolation and Boltzmann transport, 3 runs (4 atoms): from 6 s (3 bands, 220 irreducible k-points) to 13 s (5 bands, 1,539 irreducible k-points) on 4 vCPUs (Intel Xeon), summing to 25 s.", "BoltzTraP2, band interpolation and Boltzmann transport, 2 runs (4 atoms, 5 bands): 44 s (4,244 irreducible k-points) and 9.6 min (11,792 irreducible k-points) on 32 vCPUs (AMD EPYC).", "Together these used 6.5 vCPU-hours."]}}